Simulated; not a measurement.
{"formula": "PuTiO3Cl", "space_group": "C2/m", "property": "relaxed structure and formation energy", "method": {"name": "r²SCAN+U (U = 1 eV on Pu and 1.4 eV on Ti)", "program": "dft", "known_error": "On 18 oxides and halides of Np and Pu in our tests, each left out of the fit of its elements' energies, it missed measured formation enthalpies by 0.04 eV per atom on average, but, partly against estimated enthalpies, it put some halides 0.05 to 0.27 too low."}, "notes": ["A learned potential took the relaxation's first steps, and DFT finished it. No distortion of lower symmetry was looked for, except any that an order of spins or orbitals brings, so the crystal may be unstable against one.", "The values with spin–orbit coupling rest on a further run, with no atom moved and the spins started along c. All the others leave it out.", "The hull is built from a list of measured and predicted phases of these elements, in the same method. Most of those were relaxed by a learned potential and then loosely by DFT, which in a few left the potential's cell as it was.", "The energies of the metals with a U, and of O₂, F₂ and Cl₂, each have a shift that is fitted to measured formation enthalpies.", "The density takes Pu's mass number as 244.", "A label such as O1 counts that element's sites, in the structure's order.", "The formation energy is relative to Pu's fitted energy, Ti's fitted energy, O₂'s fitted energy and Cl₂'s fitted energy.", "Our list of phases has no other structure of this formula, so none was compared.", "The moments on plutonium are the spins alone, without the orbital moment, which opposes the spin and is usually as large or larger. The real moments on plutonium, and their order, may be quite different, or they may vanish. With five 5f electrons plutonium's real moment is about 1 μB at most, and with six it is zero, so a larger spin here doesn't mean a larger real moment.", "Plutonium has no stable isotope, so this crystal is radioactive.", "The formation energy isn't corrected for spin–orbit coupling.", "In our tests on NpO₂ and PuO₂, the gap in r²SCAN+U was 0.9 to 1.4 eV too narrow (against the measured gaps in McCleskey et al., J. Appl. Phys. 113, 013515, 2013).", "With spin–orbit coupling a gap in r²SCAN+U is usually too narrow, so it needn't be nearer the real one than the gap without.", "r²SCAN+U can choose the wrong magnetic order, or give one to a crystal that really has none."], "caution": "Some of these results are doubtful; see the notes after them.", "values": {"formation_energy_eV_per_atom": -3.254, "energy_above_hull_meV_per_atom": 0, "band_gap_eV": 1.33, "gap_is_direct": true, "least_direct_gap_eV": 1.33, "density_g_per_cm3": 6.53, "volume_Å3_per_atom": 15.9, "magnetic_order": "ferromagnetic", "kind_of_order_is_decided_in_this_method": false, "net_moment_μB_per_formula_unit": 5.0, "band_gap_with_spin_orbit_eV": 1.07, "dimensions_of_bonding": 3, "is_polar": false, "nearest_neighbours_Å": {"Ti–O": 1.86, "Pu–O": 2.24, "Pu–Cl": 2.95}, "neighbours": {"Pu": "4 O (2 at 2.24, 1 at 2.27 and 1 at 2.65 Å) and 4 Cl (2 at 2.95, 1 at 3.01 and 1 at 3.14 Å) [distorted PuO₄Cl₄ triangular dodecahedron]", "Ti": "6 O at 1.86 to 2.08 Å [TiO₆ octahedron, uneven bonds, angles 79 to 102°]", "O1": "3 Ti (2 at 2.02 and 1 at 2.08 Å) and 1 Pu at 2.65 Å", "O2": "1 Ti at 1.88 Å and 2 Pu at 2.24 Å", "O3": "2 Ti at 1.86 and 2.04 Å (101° apart) and 1 Pu at 2.27 Å", "Cl": "4 Pu (2 at 2.95, 1 at 3.01 and 1 at 3.14 Å)"}, "shortest_distances_of_other_pairs_Å": {"Ti–Ti": 3.02, "Pu–Ti": 3.46, "Pu–Pu": 3.94}, "lowest_mixture_of_other_formulas": [{"formula": "TiO2", "space_group": "I4_1/amd", "share_of_atoms": 0.5, "formation_energy_eV_per_atom": -3.301, "structure_is_from": "the Materials Project"}, {"formula": "PuOCl", "space_group": "P4/nmm", "share_of_atoms": 0.5, "formation_energy_eV_per_atom": -3.19, "structure_is_from": "the Materials Project"}], "energy_above_that_mixture_meV_per_atom": -9}, "structure": {"cell": {"a": 9.791, "b": 3.937, "c": 10.331, "beta": 106.62}, "sites": [["Pu", "4i", 0.2224, 0, 0.2042], ["Ti", "4i", 0.3782, 0, 0.5629], ["O", "4i", 0.1683, 0, 0.4418], ["O", "4i", 0.3505, 0, 0.7354], ["O", "4i", 0.4233, 0, 0.3816], ["Cl", "4i", 0.1119, 0, 0.9011]], "relaxed_in": "r²SCAN+U (U = 1 eV on Pu and 1.4 eV on Ti)", "before_relaxation": {"source": "a guess, made by putting other elements into another crystal's structure, and relaxing or resizing it with learned potentials", "space_group": "C2/m", "cell": {"a": 9.848, "b": 3.945, "c": 10.214, "beta": 106.27}, "sites": [["Pu", "4i", 0.2226, 0, 0.2065], ["Ti", "4i", 0.3776, 0, 0.562], ["O", "4i", 0.1687, 0, 0.4404], ["O", "4i", 0.3491, 0, 0.7369], ["O", "4i", 0.4235, 0, 0.3801], ["Cl", "4i", 0.1111, 0, 0.9015]]}}, "notes_on_the_results": {"notes": ["Through its 4 O and 4 Cl, Pu shares edges with 5 Pu and 3 Ti, and corners with 4 Pu and 1 Ti. Through its 6 O, Ti shares edges with 3 Pu and 3 Ti, and corners with 1 Pu and 2 Ti (Ti–O–Ti 155°).", "The TiO₂ in the mixture lies 8 meV per atom below its usual form, which is in space group P4_2/mnm (COD 9001681).", "The relaxed crystal is itself among the listed phases, one built by analogy with a form of LuTiO₃Cl.", "The magnetic order is undecided, since the lowest states are too close to rank with confidence.", "The gap depends on the order: in r²SCAN+U and on the same k-points, another state, with opposed spins and no net moment, has a gap that is 0.05 eV wider.", "Occupations of the f and d shells' natural orbitals, out of 1 for each spin, with U = 1 eV on Pu and 1.4 eV on Ti: Pu, majority 0.99 × 4, 0.98, 0.08, 0.05 and minority 0.05, 0.03 × 3, 0.02, 0.01 × 2; Ti, majority 0.31, 0.28, 0.19, 0.17, 0.15 and minority 0.30, 0.27, 0.17, 0.16, 0.15. These 5f orbitals are found without spin–orbit coupling, which would mix them, so the real states are combinations of them.", "The electrons with a U may settle in several states, and this is the lowest that a search found in this cell.", "The band gap is direct, at the zone-boundary point k = (1, 0, −0.5). Both edges of the gap belong to the majority spin. Here k is in the reciprocal axes of the conventional cell."]}, "run_times": {"relaxation_and_ground_state": ["The learned potential PET-OMat, first guess at the structure, which DFT may not use (12 atoms): 10 s on 4 vCPUs (AMD EPYC).", "r²SCAN+U single point, 15 runs (spin-polarised): from 14 s (12 atoms, 30 k-points, light settings) to 68 s (24 atoms, 20 k-points, light settings) on 4 vCPUs (Intel Xeon), summing to 9.0 min.", "r²SCAN+U single point, 9 runs (spin-polarised): from 8 s (24 atoms, 18 k-points, light settings) to 21 min (48 atoms, 80 k-points) on 16 vCPUs, summing to 26 min.", "r²SCAN+U search for the lowest filling of the orbitals, 2 runs (12 atoms, spin-polarised, light settings): 16 s (16 k-points) and 16 s (15 k-points) on 4 vCPUs (Intel Xeon).", "r²SCAN+U relaxation (12 atoms, 120 k-points, spin-polarised, 7 steps): 92 s on 16 vCPUs (Intel Xeon).", "r²SCAN+U single point with band energies, 2 runs (12 atoms, 320 k-points, spin-polarised): 40 s (bands at 25 k-points) and 58 s (bands at 105 k-points) on 16 vCPUs (Intel Xeon).", "r²SCAN+U single point with band energies (12 atoms, 36 k-points, bands at 18 k-points, spin-polarised): 49 s on 4 vCPUs (Intel Xeon).", "r²SCAN+U+SOC single point with band energies, 2 runs (12 atoms, 36 k-points): 72 s (bands at 18 k-points) and 6.5 min (with a search for the band edges over many further k-points) on 16 vCPUs (Intel Xeon).", "Together these used 10 vCPU-hours."]}}